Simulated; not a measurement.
{"material": "amorphous Hf₀.₉Si₀.₁O₁.₄₅N₀.₃₆ on SiGe", "family": "amorphous insulators on silicon, germanium and other cubic channels", "design": {"channel": "SiGe", "host": "Hf", "guest": "Si", "share": 0.1, "nitrogen": 0.2}, "what": "one cell of amorphous Hf₀.₉Si₀.₁O₁.₄₅N₀.₃₆", "formula": "Hf34N14O55Si4", "method": "Quenched from the melt with the learned potential PET-MAD, which also gave the vibrations, and relaxed with its cell in r²SCAN (our DFT code). The gap with vibrations is from one snapshot, so its difference from the gap at rest is noisy. A gap is at Γ. It passes over one filled level for every 20 anions, and up to as many empty ones that are spread over fewer than ten atoms. The optical permittivity is from r²SCAN in VASP.", "check_against_measurements": {"summary": "This method failed its check, against internal photoemission from one group on 12 channels and photoemission from seven groups on silicon. Between channels, a change in the insulator's conduction edge over the channel's valence edge was 0.68 eV off (root mean square), where 0.5 was allowed and predicting no change gives 0.70. A change of insulator was 0.69 eV off for electrons, against 0.64, and 0.87 for holes, against 0.92. Without silica, both were about twice as far off as predicting no change. Against internal photoemission, the conduction edges of insulators other than silica lay 0.5 eV too low on silicon, on average, and 0.5 eV too high on germanium. Barriers for holes were 0.7 eV too high on average, and Al₂O₃'s and HfO₂'s on silicon 0.9 to 2.3 eV too high. Nine of the alloy channels weren't compared, SiGe among them. The channel's gap, which the barrier for electrons subtracts, is unchecked, as are the density, the permittivity and the bonds.", "properties": {}}, "caveats": ["By our own rule, a cell is partly crystallised if its cations' strongest Bragg peak is over half a perfect crystal's. Glassy ones have 0.15 to 0.4 of it, and some lie between.", "The hybrid's gaps of these glasses can miss those of real films by about 2 eV either way. Silica's is 9.9 eV against a measured 8.9 (Afanas'ev and Stesmans, 2000)."], "quench_ps": 14.1, "partly_crystallised": false, "density_g_cm3": 8.527, "optical_permittivity_zz": 4.42, "gap_ev": {"r2scan": 3.931, "hse06": 4.846, "dielectric_dependent_pbe0": 5.399, "dielectric_dependent_pbe0_with_vibrations": 5.08}, "cations": {"Hf": {"anions_around": 6.294, "median_bond_angstrom": 2.13}, "Si": {"anions_around": 4.0, "median_bond_angstrom": 1.676}}, "largest_force_left_ev_angstrom": 0.04, "structure_from_learned_potential": {"lattice_angstrom": [[11.276, 0.0, 0.0], [0.0, 11.276, 0.0], [0.0, 0.0, 11.276]], "sites_fractional": [["Hf", 0.9234, 0.0428, 0.5015], ["Hf", 0.2405, 0.591, 0.4694], ["Hf", 0.7341, 0.57, 0.2559], ["O", 0.6789, 0.9493, 0.9511], ["Hf", 0.5133, 0.6659, 0.8294], ["O", 0.2215, 0.4166, 0.8222], ["Hf", 0.9827, 0.493, 0.6577], ["Si", 0.1099, 0.1086, 0.269], ["O", 0.9496, 0.598, 0.2798], ["N", 0.1161, 0.7405, 0.434], ["O", 0.0235, 0.0736, 0.1617], ["Hf", 0.745, 0.2598, 0.2498], ["O", 0.2147, 0.0051, 0.2644], ["O", 0.4036, 0.1839, 0.392], ["O", 0.5063, 0.3059, 0.1679], ["O", 0.9982, 0.3328, 0.7432], ["O", 0.6721, 0.8243, 0.5698], ["N", 0.8812, 0.6139, 0.555], ["Hf", 0.8028, 0.4517, 0.9576], ["Hf", 0.2096, 0.6027, 0.7784], ["Hf", 0.2222, 0.789, 0.0027], ["Hf", 0.7178, 0.7847, 0.0248], ["O", 0.3497, 0.2137, 0.7696], ["O", 0.7924, 0.6416, 0.1083], ["Si", 0.6415, 0.7073, 0.4848], ["N", 0.0895, 0.7913, 0.1488], ["O", 0.8142, 0.8997, 0.147], ["Hf", 0.1653, 0.2699, 0.7235], ["Hf", 0.3077, 0.0144, 0.7921], ["O", 0.334, 0.6969, 0.8702], ["O", 0.0431, 0.6572, 0.7393], ["Si", 0.778, 0.5039, 0.526], ["N", 0.5568, 0.5746, 0.2215], ["N", 0.5267, 0.2591, 0.9343], ["O", 0.5733, 0.0292, 0.618], ["O", 0.3165, 0.9336, 0.9521], ["Hf", 0.2073, 0.8121, 0.287], ["O", 0.8131, 0.288, 0.8922], ["Hf", 0.4735, 0.7232, 0.2639], ["Hf", 0.3942, 0.3815, 0.8647], ["O", 0.507, 0.801, 0.7142], ["O", 0.3722, 0.4512, 0.4785], ["O", 0.534, 0.7567, 0.9844], ["N", 0.4624, 0.0742, 0.1246], ["Hf", 0.5425, 0.46, 0.0873], ["Hf", 0.3985, 0.0413, 0.2944], ["O", 0.9853, 0.3885, 0.5082], ["O", 0.2734, 0.6966, 0.6194], ["N", 0.6419, 0.5641, 0.5399], ["O", 0.305, 0.6606, 0.3108], ["Hf", 0.7161, 0.9138, 0.3011], ["O", 0.859, 0.5363, 0.8097], ["O", 0.783, 0.154, 0.5463], ["O", 0.9159, 0.2889, 0.2619], ["O", 0.6344, 0.5274, 0.943], ["O", 0.8551, 0.8909, 0.7388], ["O", 0.1596, 0.5027, 0.6199], ["N", 0.4924, 0.0085, 0.8381], ["O", 0.5546, 0.2696, 0.6112], ["O", 0.3908, 0.4825, 0.0035], ["Hf", 0.2717, 0.3058, 0.4116], ["O", 0.6806, 0.1699, 0.0995], ["O", 0.7265, 0.4112, 0.1369], ["Hf", 0.8755, 0.717, 0.7938], ["Hf", 0.9885, 0.4224, 0.3437], ["Hf", 0.837, 0.2398, 0.702], ["N", 0.7167, 0.1142, 0.7773], ["O", 0.1799, 0.2343, 0.2747], ["O", 0.2056, 0.2483, 0.5567], ["O", 0.9623, 0.1169, 0.6719], ["O", 0.1306, 0.6403, 0.9566], ["O", 0.6335, 0.2906, 0.3788], ["Hf", 0.4796, 0.8888, 0.5344], ["Hf", 0.1996, 0.8552, 0.5715], ["Hf", 0.6592, 0.9166, 0.7475], ["Si", 0.531, 0.199, 0.0757], ["O", 0.1672, 0.457, 0.3665], ["N", 0.4999, 0.7313, 0.4417], ["O", 0.0376, 0.9295, 0.5881], ["O", 0.1505, 0.1107, 0.8032], ["N", 0.4573, 0.5004, 0.7437], ["N", 0.7351, 0.7214, 0.3621], ["O", 0.337, 0.9712, 0.6207], ["O", 0.041, 0.1015, 0.3953], ["O", 0.3213, 0.8922, 0.4189], ["Hf", 0.6178, 0.1431, 0.4707], ["Hf", 0.7674, 0.1167, 0.9463], ["Hf", 0.9296, 0.7218, 0.4176], ["Hf", 0.9791, 0.9294, 0.0712], ["N", 0.9015, 0.7661, 0.9618], ["O", 0.9225, 0.0417, 0.9312], ["O", 0.7894, 0.3987, 0.6253], ["O", 0.7533, 0.0911, 0.3315], ["N", 0.5505, 0.9834, 0.383], ["O", 0.1811, 0.8824, 0.7494], ["Hf", 0.9859, 0.6449, 0.0753], ["Hf", 0.5137, 0.4414, 0.5849], ["O", 0.6956, 0.7413, 0.8294], ["O", 0.3472, 0.8196, 0.1526], ["Hf", 0.5392, 0.1648, 0.7684], ["O", 0.0969, 0.9044, 0.9414], ["Hf", 0.4847, 0.9335, 0.0087], ["Hf", 0.0221, 0.9756, 0.778], ["O", 0.7981, 0.4574, 0.3867], ["O", 0.9535, 0.4774, 0.0417], ["O", 0.8762, 0.8965, 0.4074], ["O", 0.5979, 0.8413, 0.1769]]}, "structure_after_r2scan": {"lattice_angstrom": [[11.578, 0.162, 0.272], [0.162, 11.098, 0.028], [0.272, 0.028, 11.007]], "sites_fractional": [["Hf", 0.9121, 0.9891, 0.5536], ["Hf", 0.2352, 0.5932, 0.4574], ["Hf", 0.7539, 0.5615, 0.2324], ["O", 0.6772, 0.9564, 0.949], ["Hf", 0.5209, 0.6587, 0.8268], ["O", 0.2228, 0.4323, 0.8376], ["Hf", 0.9887, 0.4934, 0.6468], ["Si", 0.096, 0.0834, 0.3262], ["O", 0.9519, 0.5793, 0.2511], ["N", 0.1145, 0.7433, 0.4335], ["O", 0.9961, 0.047, 0.2378], ["Hf", 0.7299, 0.2624, 0.2503], ["O", 0.2113, 0.0142, 0.2628], ["O", 0.3554, 0.2068, 0.3698], ["O", 0.5301, 0.3111, 0.1849], ["O", 0.9989, 0.336, 0.7446], ["O", 0.6625, 0.8379, 0.5143], ["N", 0.8882, 0.6089, 0.5345], ["Hf", 0.8162, 0.4623, 0.9401], ["Hf", 0.2156, 0.6099, 0.7695], ["Hf", 0.2291, 0.8002, 0.9946], ["Hf", 0.7217, 0.7901, 0.014], ["O", 0.3492, 0.2227, 0.7896], ["O", 0.8049, 0.6337, 0.0694], ["Si", 0.6419, 0.7016, 0.457], ["N", 0.0825, 0.7827, 0.1581], ["O", 0.809, 0.8863, 0.1521], ["Hf", 0.1644, 0.2809, 0.7519], ["Hf", 0.3151, 0.0291, 0.7945], ["O", 0.3419, 0.7004, 0.861], ["O", 0.051, 0.6488, 0.7271], ["Si", 0.7813, 0.5038, 0.5175], ["N", 0.5798, 0.5766, 0.2051], ["N", 0.5241, 0.2767, 0.9465], ["O", 0.5697, 0.0281, 0.6217], ["O", 0.3221, 0.9448, 0.9531], ["Hf", 0.2068, 0.8162, 0.2845], ["O", 0.8178, 0.29, 0.8865], ["Hf", 0.4736, 0.7159, 0.2411], ["Hf", 0.3911, 0.3945, 0.8687], ["O", 0.5226, 0.7951, 0.7035], ["O", 0.3653, 0.4488, 0.4754], ["O", 0.5405, 0.7582, 0.982], ["N", 0.4544, 0.0836, 0.1281], ["Hf", 0.557, 0.4568, 0.0725], ["Hf", 0.3863, 0.0519, 0.3006], ["O", 0.9942, 0.3705, 0.5021], ["O", 0.2713, 0.7037, 0.6079], ["N", 0.645, 0.5647, 0.5301], ["O", 0.3076, 0.6614, 0.3012], ["Hf", 0.7007, 0.908, 0.3126], ["O", 0.8629, 0.5557, 0.7894], ["O", 0.7984, 0.1349, 0.5467], ["O", 0.8972, 0.28, 0.2434], ["O", 0.6413, 0.5275, 0.9211], ["O", 0.8139, 0.9003, 0.6871], ["O", 0.1677, 0.4873, 0.6121], ["N", 0.4932, 0.0176, 0.8431], ["O", 0.5452, 0.2674, 0.6136], ["O", 0.4077, 0.5055, 0.0035], ["Hf", 0.2364, 0.3152, 0.441], ["O", 0.6741, 0.1627, 0.0998], ["O", 0.7358, 0.4065, 0.1151], ["Hf", 0.8877, 0.7388, 0.7626], ["Hf", 0.9903, 0.3945, 0.3302], ["Hf", 0.8453, 0.2377, 0.6972], ["N", 0.7124, 0.1271, 0.7778], ["O", 0.1141, 0.229, 0.3347], ["O", 0.2073, 0.229, 0.5907], ["O", 0.9624, 0.1004, 0.7006], ["O", 0.1385, 0.6561, 0.9416], ["O", 0.6311, 0.3013, 0.4006], ["Hf", 0.4763, 0.8883, 0.5271], ["Hf", 0.1916, 0.8649, 0.577], ["Hf", 0.6464, 0.9208, 0.7515], ["Si", 0.5311, 0.2035, 0.0853], ["O", 0.159, 0.4644, 0.3571], ["N", 0.5045, 0.7321, 0.4165], ["O", 0.0205, 0.875, 0.6549], ["O", 0.1528, 0.1174, 0.8272], ["N", 0.4584, 0.4981, 0.7326], ["N", 0.748, 0.7101, 0.3401], ["O", 0.3342, 0.9703, 0.6226], ["O", 0.0765, 0.0202, 0.4625], ["O", 0.318, 0.8931, 0.416], ["Hf", 0.6294, 0.14, 0.4825], ["Hf", 0.7677, 0.1221, 0.9479], ["Hf", 0.9374, 0.7133, 0.3884], ["Hf", 0.9739, 0.9342, 0.1057], ["N", 0.9179, 0.7923, 0.9335], ["O", 0.9214, 0.0479, 0.9611], ["O", 0.7945, 0.3975, 0.6197], ["O", 0.7344, 0.0906, 0.3253], ["N", 0.535, 0.0062, 0.3893], ["O", 0.1926, 0.8863, 0.7721], ["Hf", 0.993, 0.6481, 0.0518], ["Hf", 0.5133, 0.4379, 0.5619], ["O", 0.7078, 0.7475, 0.8256], ["O", 0.3447, 0.8211, 0.1395], ["Hf", 0.5424, 0.1778, 0.7785], ["O", 0.109, 0.9352, 0.9826], ["Hf", 0.4816, 0.9365, 0.0156], ["Hf", 0.0375, 0.9785, 0.8209], ["O", 0.8047, 0.4494, 0.3764], ["O", 0.9699, 0.4795, 0.0081], ["O", 0.8761, 0.8869, 0.4098], ["O", 0.5907, 0.8522, 0.1766]]}, "run_times": ["r²SCAN and HSE06 on the channel's crystal in our DFT code (8 atoms): 40 s on 16 vCPUs (AMD EPYC).", "melt, quench and vibrations of the glass with PET-MAD, 6 runs (107 atoms): 871 to 2,624 s each on 4 vCPUs (AMD EPYC, Intel Xeon).", "r²SCAN relaxation of the glass in our DFT code, 6 runs (107 atoms): 244 to 1,054 s each on 16 vCPUs (AMD EPYC, Intel Xeon).", "levels of the glass in our DFT code, once with HSE06 and twice with dielectric-dependent PBE0, 6 runs (107 atoms): 476 to 722 s each on 16 vCPUs (AMD EPYC, Intel Xeon).", "melt and quench of the insulator on the channel with PET-MAD, 10 runs (221 atoms): 523 to 1,622 s each on 16 vCPUs (AMD EPYC, Intel Xeon).", "r²SCAN relaxation of the stack in our DFT code, 10 runs (221 atoms): 189 to 489 s each on 16 vCPUs (AMD EPYC)."]}